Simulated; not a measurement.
{"formula": "Sr2CeTcO6", "space_group": "P2_1/c", "property": "electric field gradients and quadrupole couplings", "method": {"name": "r²SCAN", "program": "dft", "known_error": "In our tests on 74 crystals, none a known magnet or with a U, 83 quadrupole couplings lay typically 10% from the measured ones, but small ones can be far off, and in four salts with nearly degenerate d orbitals Fe's Mössbauer splittings were mostly 1.6 to 3 times too large."}, "notes": ["The gradients are for atoms at rest. Vzz is the tensor's principal value of largest size. A coupling is the size of eQVzz/h, for the isotope's tabulated quadrupole moment Q (Stone, IAEA, INDC(NDS)-0833, 2021). A site's number counts its element's sites in the structure's order.", "Spin–orbit coupling is left out, which can move the gradients at and beside Ce. In our tests it moved some heavy elements' by next to nothing, and Bi's in Bi₂Se₃ by over half.", "The gradients are those of the magnetic state, whose order, uneven filling of the orbitals or slight distortion can give a site a gradient or an asymmetry that the structure's symmetry forbids. Where it makes a site's atoms differ, the largest is given. An NQR line leaves out the hyperfine field of that order, which would split it.", "The remaining notes are on the crystal's structure and ground state.", "r²SCAN can choose the wrong magnetic order, or give one to a crystal that really has none."], "caution": "The crystal's structure or ground state is in some doubt; see the notes after the results.", "structure": {"cell": {"a": 5.831, "b": 5.897, "c": 10.084, "beta": 124.92}, "sites": [["Sr", "4e", 0.2606, 0.0385, 0.7509], ["Ce", "2a", 0, 0, 0], ["Tc", "2d", 0.5, 0, 0.5], ["O", "4e", 0.1827, 0.0226, 0.2638], ["O", "4e", 0.2679, 0.6997, 0.0426], ["O", "4e", 0.3471, 0.2239, 0.0435]], "relaxed_in": "r²SCAN", "starting_structure": "a calculated one from the Alexandria database"}, "values": {"sites": {"Sr": {"Vzz_1e21_V_per_m2": -4.66, "asymmetry": 0.33, "isotope": "87Sr", "quadrupole_coupling_size_MHz": 34.4, "highest_NQR_line_MHz": 5.68}, "Ce": {"Vzz_1e21_V_per_m2": null}, "Tc": {"Vzz_1e21_V_per_m2": 0.62, "asymmetry": 0.35, "isotope": "99Tc", "quadrupole_coupling_size_MHz": 1.94, "highest_NQR_line_MHz": 0.319}, "O1": {"Vzz_1e21_V_per_m2": 3.6, "asymmetry": 0.24, "Vzz_axis": "towards a neighbouring Tc", "isotope": "17O", "quadrupole_coupling_size_MHz": 2.23, "highest_NQR_line_MHz": 0.662}, "O2": {"Vzz_1e21_V_per_m2": 3.41, "asymmetry": 0.45, "Vzz_axis": "towards a neighbouring Tc", "isotope": "17O", "quadrupole_coupling_size_MHz": 2.11, "highest_NQR_line_MHz": 0.611}, "O3": {"Vzz_1e21_V_per_m2": 3.51, "asymmetry": 0.51, "Vzz_axis": "towards a neighbouring Tc", "isotope": "17O", "quadrupole_coupling_size_MHz": 2.17, "highest_NQR_line_MHz": 0.623}}}, "ground_state": {"method": "r²SCAN", "program": "dft", "energy_above_hull_meV_per_atom": 34, "magnetic_order": "antiferromagnetic"}, "notes_on_the_results": {"notes": ["In 10²¹ V/m², Vzz comes out as +2.36 (asymmetry 0.43) at Ce. That isn't given as a value, since the f shell may be partly filled, and this calculation can't be relied on for which of its orbitals are filled.", "By Löwdin's projections, O1's p orbital along the axis of Vzz holds 1.56 electrons, and the two across it 1.68 each on average; O2's p orbital along the axis of Vzz holds 1.56 electrons, and the two across it 1.68 each on average; O3's p orbital along the axis of Vzz holds 1.56 electrons, and the two across it 1.68 each on average. These counts move charge from anions to cations, so they compare only between sites with like neighbours, and to about 0.03 electron. In our tests an imbalance of under 0.2 electron followed the gradient poorly.", "The remaining notes are on the crystal's structure and ground state.", "Without a U, the gap in r²SCAN of a compound with moments on an open d shell can be several times too narrow."]}, "run_times": {"this_property": ["r²SCAN single point with electric field gradients (20 atoms, 150 k-points, spin-polarised): 71 s on 16 vCPUs (Intel Xeon).", "r²SCAN single point (20 atoms, 150 k-points, spin-polarised): 1.9 min on 16 vCPUs (Intel Xeon).", "Together these used 49 vCPU-minutes."]}}